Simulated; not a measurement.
{"formula": "H4B2O4", "space_group": "P2_1/c", "property": "relaxed structure and ground state", "method": {"name": "rev-vdW-DF2", "program": "VASP 6.6.1", "in_general": "The crystal is relaxed with density functional theory in VASP, a plane-wave PAW code, using rev-vdW-DF2, a nonlocal van der Waals functional, with spin. DFT starts from a learned potential's guess (PET-MAD or PET-OMat) where that lies near the starting structure, and from the starting structure too where the guess goes far. A few collinear magnetic orders are tried wherever a moment survives, and the relaxation keeps the starting symmetry unless such an order lowers it. All this is at 0 K, for perfectly ordered crystals, without zero-point energy, spin–orbit coupling or a Hubbard U. VASP gives the energies, forces and stresses, and our own optimiser moves the atoms and the cell, with the stress corrected for the finite cutoff."}, "notes": ["Its formula, as written here, counts as 2 formula units."], "values": {"volume_Å3_per_atom": 8.81, "density_g_per_cm3": 1.69, "formation_energy_eV_per_atom": -1.402, "band_gap_eV": 4.64, "least_direct_gap_eV": 4.64, "magnetic_order": "none"}, "structure": {"cell": {"a": 7.308, "b": 7.636, "c": 6.996, "beta": 115.51}, "sites": [["H", "4e", 0.0673, 0.1989, 0.0632], ["H", "4e", 0.2006, 0.5665, 0.6973], ["H", "4e", 0.3368, 0.6213, 0.3472], ["H", "4e", 0.3772, 0.1585, 0.8809], ["B", "4e", 0.0799, 0.5769, 0.0847], ["B", "4e", 0.4237, 0.0822, 0.4229], ["O", "4e", 0.0539, 0.7446, 0.5597], ["O", "4e", 0.245, 0.0557, 0.2443], ["O", "4e", 0.2509, 0.5232, 0.2582], ["O", "4e", 0.4767, 0.246, 0.9771]], "relaxed_in": "rev-vdW-DF2", "starting_structure": "a measured one from the Crystallography Open Database", "before_relaxation": {"space_group": "P2_1/c", "cell": {"a": 7.409, "b": 7.666, "c": 7.042, "beta": 116.04}, "sites": [["H", "4e", 0.048, 0.211, 0.042], ["H", "4e", 0.208, 0.546, 0.708], ["H", "4e", 0.328, 0.605, 0.334], ["H", "4e", 0.392, 0.176, 0.901], ["B", "4e", 0.08, 0.5763, 0.0839], ["B", "4e", 0.4235, 0.0816, 0.4243], ["O", "4e", 0.0537, 0.7468, 0.5591], ["O", "4e", 0.2462, 0.0551, 0.2479], ["O", "4e", 0.2498, 0.5226, 0.2543], ["O", "4e", 0.4758, 0.2485, 0.9797]]}}, "measured": ["Measured at an unlisted temperature: a = 7.409 Å, b = 7.666 Å, c = 7.042 Å and β = 116.04° (Baber et al., New Journal of Chemistry, 2003; COD 7050579). The relaxed volume is 1.9% smaller. In the measured cell, the relaxed fractional coordinates put every atom but H within 0.03 Å of its measured place, and every H within 0.20 Å. A measured place of H is often rough, above all where it was found with X-rays, which hardly see H and put it too near the atom that it is bonded to."], "notes_on_the_results": {"notes": ["Relaxed H₄B₂O₄ (its formula unit is taken as H₂BO₂): space group P2_1/c, 40 atoms in the primitive cell, 8.81 Å³ per atom, 1.69 g/cm³", "Neighbours: H1 has 1 O at 0.99 Å, and faces 1 O at 1.75 Å (O–H···O 162°). H2, H3 and H4 have 1 O at 1.00 Å, and face 1 O at 1.68 to 1.74 Å (O–H···O 162 to 166°). B1 and B2 have 2 O at 1.37 to 1.38 Å (115 to 116° apart) and 1 B at 1.72 Å. O1, O2, O3 and O4 have 1 H at 0.99 to 1.00 Å and 1 B at 1.37 to 1.38 Å.", "The strongest bonds, judged by their lengths, form separate H₄B₂O₄ groups, and the shortest contact between those is H–O at 1.68 Å. Between atoms other than H it is O–O at 2.67 Å.", "DFT ends in this structure both from the starting structure and from a learned potential's guess.", "Formation energy: −1.402 eV per atom, from H₂ molecules, α-rhombohedral B (space group R-3m) and O₂ molecules.", "Magnetism: no moments survive from a start with parallel spins.", "Band gap (rev-vdW-DF2): 4.64 eV, direct, at Γ. The valence bands are as high at a point near k = (0.12, 0.06, −0.33), to within 0.01 eV. Here k is in the reciprocal axes of the conventional cell."]}, "run_times": {"this_calculation": ["The learned potential PET-MAD, first guess at the structure, which DFT may not use (40 atoms): 18 s on 4 vCPUs (AMD EPYC).", "VASP, rev-vdW-DF2 single point, 2 runs (40 atoms, 16 k-points, spin-polarised, light settings): 86 s to 1.9 min each on 32 vCPUs.", "The learned potential PET-OMat, finite-difference Hessian to precondition DFT's relaxation, 3 runs (40 atoms): 12 to 24 s each on 4 vCPUs, summing to 56 s.", "VASP, rev-vdW-DF2 relaxation, 3 runs (40 atoms): from 3.6 min (16 k-points, 5 steps) to 6.1 min (8 k-points, 10 steps) on 32 vCPUs, summing to 16 min.", "VASP, rev-vdW-DF2 single point with band energies (40 atoms, 36 k-points, bands at 91 k-points): 5.4 min on 32 vCPUs (AMD EPYC).", "Together these used 13 vCPU-hours."]}}